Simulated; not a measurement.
{"title": "Selective deposition: a molecule's loss from a full layer of PhSH [benzenethiol] on bare Ru(0001), by H₂ [hydrogen]", "notation": "A star marks what is bound to the surface. Where an atom or a bond is called the face's, it may be the layer's.", "scope": "Only a few sorts of loss were searched, and “the by-product” is whatever leaves the layer. The co-reactant has to react within the layer. Any that splits elsewhere on the metal and diffuses in is left out. No other isomer of what leaves was searched.", "series": [{"series": "Selective deposition: a molecule's loss from a layer of PhSH [benzenethiol] on each surface, by H₂ [hydrogen]", "what_changes": "the surface"}, {"series": "Selective deposition: a molecule's loss from a layer of each inhibitor on bare Ru(0001), by H₂ [hydrogen]", "what_changes": "the inhibitor"}, {"series": "Selective deposition: a molecule's loss from a layer of PhSH [benzenethiol] on bare Ru(0001), by each co-reactant", "what_changes": "the co-reactant"}], "method": {"slab": "The slab was cut from the bulk crystal, with 4 atomic layers. The lowest 2 are held at the bulk's places. Its pattern was then repeated in a wider cell. It carries a layer of C₆H₅S from PhSH, held by S–Ru and C–Ru bonds (PhSH → C₆H₅S* + ½ H₂), with 3 in the cell, or 1.9 per nm². Learned potentials proposed that packing, and it's full by our own criterion. For each sort of loss up to three molecules were tried, from the half that the potential finds better held (or the nearest pairs, for a disulfide), and the easiest is given. A weaker one may go sooner, and the last ones later. For this record DFT relaxed all but the 50 held atoms of the slab's 136 (Ru₁₀₀C₁₈H₁₅S₃), in a periodic cell of 13.49 by 13.49 Å at 120° (1.57 nm²) that is 25 Å high.", "dft": "Plane-wave PAW DFT, with a cutoff of 510 eV (around which the plane waves fade out), a 2×2 mesh of k-points shifted from Γ by 0.5 and 0.5 of a step, Gaussian smearing of 0.2 eV and a dipole correction. Each gas is one molecule in a box, at the same cutoff. Structures were converged on r²SCAN+rVV10's own forces, to 0.03 eV/Å unless a doubt says otherwise, by our optimiser, in which a learned potential only chooses the next point. Each energy is then a single point with a search for lower electronic states, magnetic ones included. The values in optB88-vdW, rev-vdW-DF2 and RPBE are such single points on r²SCAN+rVV10's structures, and not those methods' own minima or saddles. RPBE has no dispersion term, so can put a state that dispersion binds, as it does a large adsorbed molecule, far too high.", "search_for_poses": "The bound state is the lowest unreacted one that the searches for reactions met, so only places near the reacting sites were tried.", "search_for_reactions": "The sorts of reaction were chosen by rule, from the molecule's groups and the face's sites. Each was searched with the potential PET-MAD (PET-MAD-S 1.6, learned from r²SCAN without spin), with D3(BJ) added, from many docked starts at a few sites of each kind, by climbing from half-made bonds and by driving them. DFT followed the likeliest paths of the likeliest sorts, going by their tops and by how firmly their products are held. A product is its own path's, and a lower one may lie at another site. A saddle has a negative curvature in DFT, and was followed down on both sides. No barrier was searched for between the gas, the bound state and a path's own start. A lower path, or another reaction altogether, may exist.", "warnings": "The optimiser's points go through the program's interface for dynamics, which can warn of a trajectory's energy whenever the search jumps to an unrelated structure. A real change of electronic state at a given structure shows against its single point, and is then listed as a doubt.", "states": "All of these are r²SCAN+rVV10's, unless a key names another method. An atom's number is its place in the cell, and a bonded neighbour is any atom within about 1.3 times the sum of the covalent radii, which at a saddle can be a mere contact. Energies count from the surface before the step, with any arriving gas far away. An imaginary wavenumber is from DFT's curvature along a direction that the optimiser's model gave, so its size is a lower limit. Where a molecule has no bound empty level, its LUMO is a state of its box. The dipole is the whole cell's, and is positive where its positive end is on top. Lists of vibrations hold the other atoms still, and so can give a smaller imaginary one. Positions are those of the molecule and the atoms that hold it, with the vacuum along +z."}, "known_errors": ["This method's transition states missed our check against measurements: r²SCAN+rVV10 put 18 of 19, mostly of small molecules on silicon and metals, lower against the gas than experiments do, and was off by 0.38 eV on average (76% of their mean size, or 3.7 decades in a rate at 250 °C), and rev-vdW-DF2 by 0.30 eV (59%). A second check judged r²SCAN+rVV10's mean errors by pass marks that we fixed beforehand. Its measurements are mostly of small molecules, and its desorptions mostly of weakly bound ones, near 200 K. The 55 free-energy barriers to desorption from metals were 22% off, mostly too high, which passes, but is no better than guessing one value for all (rev-vdW-DF2 was 30% off, mostly too low, and misses). Without Au and Ag r²SCAN+rVV10's error is 32%, which would miss. The 31 on bare oxides and graphite were 18% off, which passes (rev-vdW-DF2 was 29% off, and misses). The 20 prefactors of desorption were 1.5 decades off, mostly too high, which only just passes, but is no better than guessing one value for all. The 16 free-energy barriers to a first reaction on metals were 26% off, mostly too low, which misses (rev-vdW-DF2 was 26% off, mostly too low, and misses). The 14 free-energy barriers to a layer's decomposition on metals were 51% off, mostly too high, which misses, and is no better than guessing one value for all (rev-vdW-DF2 was 50% off, and misses). The worst was four times too high, in a perfect layer that left its fragments no free site, and 3 more layers gave no value. The 10 chances that a precursor reacts at a collision were 4.2 decades off, too high in 8, which misses, and is no better than guessing one value for all (rev-vdW-DF2 was 4.0 decades off, too high in 8, and misses). About half of those references are our estimates from the dose that saturates a face, whereas the calculation is for its best site. The 12 chances that H₂ or CH₄ reacts at a collision with a metal were 1.6 decades off, too high in 12, which passes (rev-vdW-DF2 was 1.0 decades off, too high in 10, and passes). The 43 full layers' densities were 27% off, which misses. On metals the outcome was right for 42 of 43 molecules that react on heating, and 18 of 27 that leave whole, which misses. Another 5 of its slowest cases hadn't ended. No rate was checked for a precursor of Mo, Ru or Hf, on a native oxide, or for any precursor on a layer.", "Outside the rates, energies are electronic ones, extrapolated to no smearing, with no zero-point, thermal or entropy terms and no spin–orbit coupling. They hold for this slab and coverage, and the slab's size wasn't varied for this case.", "The layer is one small, perfect patch, and its neighbours' rearranging adds noise to every energy. A molecule beside a gap, a step or an earlier loss may go much sooner. One that has made further bonds to the face or to its neighbours, which this layer leaves out, may go much later.", "These are calculated steps on ideal slabs, and no forecast of whether or where a film grows, even where the methods agree. A rule that we built on such steps called 22 of 50 published cases of selective deposition rightly (44%), where always saying “no selectivity” gets 25."], "doubts": ["Some of these results are doubtful; see the notes after them."], "binding": {"value": {"quantity": "adsorption energy, which is negative where it binds. With its sign turned it's the barrier to desorption, if none lies in the way of adsorption", "eV": {"r²SCAN+rVV10": -0.07, "optB88-vdW": -0.09, "rev-vdW-DF2": -0.07, "RPBE": 0.03}, "agreement": "The slab's 3 methods with dispersion agree on the sign, and span 0.02 eV, about a value near zero."}, "held_by": "no bond or hydrogen bond, going by distances", "shortest_distances_Å": {"its H to the face's S": 3.29}, "states": {"the surface alone": {"bonded_neighbours_Å": {"S101": "C102 1.81, Ru88 2.39, Ru92 2.42, Ru93 2.82", "S125": "C126 1.81, Ru95 2.39, Ru91 2.41, Ru86 2.82"}, "bader_charges_e": {"S101": -0.24, "S125": -0.24}, "work_function_eV": 3.79, "dipole_e_Å": 1.16}, "the free molecule": {"bonded_neighbours_Å": {"H137": "H138 0.74", "H138": "H137 0.74"}, "bader_charges_e": {"H137": 0.0, "H138": 0.0}, "homo_lumo_gap_eV": {"r²SCAN+rVV10": 10.91}}, "the bound molecule": {"bonded_neighbours_Å": {"S101": "C102 1.81, Ru88 2.39, Ru92 2.42, Ru93 2.82", "S125": "C126 1.81, Ru95 2.39, Ru91 2.41, Ru86 2.82", "H137": "H138 0.74", "H138": "H137 0.74"}, "bader_charges_e": {"S101": -0.24, "S125": -0.24, "H137": -0.03, "H138": 0.01, "sum over the atoms from the gas": -0.01}, "work_function_eV": 3.79, "dipole_e_Å": 1.16}}, "vibrations": {"method": "r²SCAN+rVV10, harmonic, with imaginary wavenumbers written as negative", "moving_atoms": "H2", "zero_point_energy_less_the_reactants_eV": 0.04, "wavenumbers_per_cm": [4375, 191, 173, 127, 121, 110]}, "positions_Å": "Ru86 9.45 5.47 12.26; Ru88 4.10 5.46 12.35; Ru91 8.13 7.81 12.35; Ru92 5.41 7.74 12.35; Ru93 2.71 7.77 12.26; Ru95 10.75 7.82 12.35; S101 4.37 6.79 14.32; C102 2.81 7.71 14.36; S125 9.47 7.39 14.32; C126 9.45 5.58 14.36; H137 6.72 8.54 16.63; H138 6.80 8.50 15.89"}, "reactions": [{"sort": "the group's replacement by the co-reactant", "equation": "C₆H₅S* + H₂ → PhSH + H*", "reacting_bonds": {"where_the_path's_search_began": "at a Ru atom bonded to nine Ru and one S, for the second molecule that was tried", "bonds_to_form": ["H138–S101"], "bonds_to_break": ["H137–H138"], "pairs_that_the_search_drew_together": ["H137–Ru92"], "bonds_free_to_break_or_stay": ["S101–Ru88", "S101–Ru92", "S101–Ru93", "C102–Ru93", "C103–Ru89", "C103–Ru93", "C103–Ru94", "C104–Ru94", "C105–Ru94", "C105–Ru98", "C106–Ru98", "C107–Ru93", "C107–Ru97"]}, "outcome": "4 saddles were found on the path. Another proposed path has a saddle 1.01 eV lower in r²SCAN+rVV10, but was passed over, as its product was poorer or its other stages higher or not found.", "doubts": ["Some of these results are doubtful; see the notes after them."], "values": [{"quantity": "barrier, from the bound molecule to the highest saddle", "eV": {"r²SCAN+rVV10": 0.64, "optB88-vdW": 0.71, "rev-vdW-DF2": 0.69, "RPBE": 0.86}, "agreement": "The slab's 3 methods with dispersion span 0.07 eV, or 11% of r²SCAN+rVV10's value."}, {"quantity": "energy of the highest saddle, from the reactants apart", "eV": {"r²SCAN+rVV10": 0.57, "optB88-vdW": 0.62, "rev-vdW-DF2": 0.62, "RPBE": 0.9}, "agreement": "The slab's 3 methods with dispersion agree on the sign, and span 0.05 eV, or 9% of r²SCAN+rVV10's value. RPBE, without dispersion, has the same sign as r²SCAN+rVV10."}, {"quantity": "largest rise to a saddle on the path itself, between the two states that give it in r²SCAN+rVV10", "definition": "The energy of saddle 4 less that of intermediate 3. It's the path's largest rise from a minimum to a later saddle.", "eV": {"r²SCAN+rVV10": 1.3, "optB88-vdW": 1.11, "rev-vdW-DF2": 1.17, "RPBE": 1.09}, "agreement": "The slab's 3 methods with dispersion span 0.19 eV, or 15% of r²SCAN+rVV10's value."}, {"quantity": "reaction energy with all the products on the surface, from the reactants apart", "eV": {"r²SCAN+rVV10": 0.48, "optB88-vdW": 0.58, "rev-vdW-DF2": 0.55, "RPBE": 0.79}, "agreement": "The slab's 3 methods with dispersion agree on the sign, and span 0.10 eV, or 21% of r²SCAN+rVV10's value. RPBE, without dispersion, has the same sign as r²SCAN+rVV10."}, {"quantity": "reaction energy with the by-product in the gas, from the reactants apart", "eV": {"r²SCAN+rVV10": 3.55, "optB88-vdW": 3.02, "rev-vdW-DF2": 3.25, "RPBE": 1.1}, "agreement": "The slab's 3 methods with dispersion agree on the sign, and span 0.53 eV, or 15% of r²SCAN+rVV10's value. RPBE, without dispersion, has the same sign as r²SCAN+rVV10."}, {"quantity": "desorption energy of the by-product, which includes the surface's relaxation afterwards, with no barrier searched for", "eV": {"r²SCAN+rVV10": 3.07, "optB88-vdW": 2.44, "rev-vdW-DF2": 2.71, "RPBE": 0.32}, "agreement": "The slab's 3 methods with dispersion agree on the sign, and span 0.63 eV, or 21% of r²SCAN+rVV10's value. RPBE, without dispersion, has the same sign as r²SCAN+rVV10."}], "notes": ["Where two minima follow each other on the path, the saddle between them wasn't located. They can differ in conformation or in bonding."], "states": [{"state": "the path's start", "is": "a minimum", "energy_eV": -0.07, "lengths_Å": {"H138–S101": 3.36, "H137–H138": 0.74, "H137–Ru92": 4.54, "S101–Ru88": 2.39, "S101–Ru92": 2.42, "S101–Ru93": 2.82, "C102–Ru93": 2.1, "C103–Ru89": 2.59, "C103–Ru93": 2.49, "C103–Ru94": 2.63, "C104–Ru94": 2.16, "C105–Ru94": 2.6, "C105–Ru98": 2.53, "C106–Ru98": 2.17, "C107–Ru93": 2.5, "C107–Ru97": 2.57}, "bonded_neighbours_Å": {"Ru88": "S101 2.39, 9 Ru at 2.57 to 2.77", "Ru89": "9 Ru at 2.55 to 2.77", "Ru92": "S101 2.42, 9 Ru at 2.57 to 2.76", "Ru93": "C102 2.10, C103 2.49, C107 2.50, 9 Ru at 2.56 to 2.75, S101 2.82", "Ru94": "C104 2.16, 9 Ru at 2.58 to 2.74", "Ru97": "9 Ru at 2.56 to 2.76", "Ru98": "C106 2.17, C105 2.53, 9 Ru at 2.60 to 2.75", "S101": "C102 1.81, Ru88 2.39, Ru92 2.42, Ru93 2.82", "C102": "C107 1.44, C103 1.44, S101 1.81, Ru93 2.10", "C103": "H108 1.10, C102 1.44, C104 1.45, Ru93 2.49", "C104": "H109 1.08, C105 1.44, C103 1.45, Ru94 2.16", "C105": "H110 1.09, C106 1.43, C104 1.44, Ru98 2.53", "C106": "H111 1.08, C105 1.43, C107 1.45, Ru98 2.17", "C107": "H112 1.10, C102 1.44, C106 1.45, Ru93 2.50", "H137": "H138 0.74", "H138": "H137 0.74"}, "bader_charges_e": {"Ru88": 0.07, "Ru89": 0.02, "Ru92": 0.07, "Ru93": 0.16, "Ru94": 0.12, "Ru97": 0.04, "Ru98": 0.11, "S101": -0.24, "C102": -0.23, "C103": -0.13, "C104": -0.1, "C105": -0.11, "C106": -0.1, "C107": -0.13, "H137": -0.03, "H138": 0.01, "sum over the atoms from the gas": -0.01}, "work_function_eV": 3.79, "dipole_e_Å": 1.16}, {"state": "saddle 1", "is": "a saddle", "energy_eV": 0.57, "lengths_Å": {"H138–S101": 3.31, "H137–H138": 0.78, "H137–Ru92": 3.1, "S101–Ru88": 2.39, "S101–Ru92": 2.43, "S101–Ru93": 2.82, "C102–Ru93": 2.1, "C103–Ru89": 2.57, "C103–Ru93": 2.5, "C103–Ru94": 2.63, "C104–Ru94": 2.16, "C105–Ru94": 2.59, "C105–Ru98": 2.54, "C106–Ru98": 2.17, "C107–Ru93": 2.5, "C107–Ru97": 2.58}, "angles_deg": {"H137–H138–S101": 103, "Ru88–S101–H138": 113, "Ru92–S101–H138": 53, "Ru93–S101–H138": 103}, "imaginary_wavenumber_per_cm": 576, "bonded_neighbours_Å": {"Ru88": "S101 2.39, 9 Ru at 2.57 to 2.77", "Ru89": "9 Ru at 2.55 to 2.77", "Ru92": "S101 2.43, 9 Ru at 2.55 to 2.77", "Ru93": "C102 2.10, C103 2.50, C107 2.50, 9 Ru at 2.56 to 2.75, S101 2.82", "Ru94": "C104 2.16, 9 Ru at 2.59 to 2.74", "Ru97": "9 Ru at 2.55 to 2.77", "Ru98": "C106 2.17, C105 2.54, 9 Ru at 2.60 to 2.75", "S101": "C102 1.81, Ru88 2.39, Ru92 2.43, Ru93 2.82", "C102": "C107 1.44, C103 1.44, S101 1.81, Ru93 2.10", "C103": "H108 1.10, C102 1.44, C104 1.45, Ru93 2.50", "C104": "H109 1.08, C105 1.44, C103 1.45, Ru94 2.16", "C105": "H110 1.09, C106 1.43, C104 1.44, Ru98 2.54", "C106": "H111 1.08, C105 1.43, C107 1.45, Ru98 2.17", "C107": "H112 1.10, C102 1.44, C106 1.45, Ru93 2.50", "H137": "H138 0.78", "H138": "H137 0.78"}, "bader_charges_e": {"Ru88": 0.07, "Ru89": 0.02, "Ru92": 0.08, "Ru93": 0.16, "Ru94": 0.12, "Ru97": 0.03, "Ru98": 0.11, "S101": -0.25, "C102": -0.23, "C103": -0.13, "C104": -0.1, "C105": -0.11, "C106": -0.1, "C107": -0.12, "H137": -0.02, "H138": -0.02}, "work_function_eV": 3.74, "dipole_e_Å": 1.19}, {"state": "intermediate 1", "is": "a minimum", "energy_eV": -0.81, "lengths_Å": {"H138–S101": 2.79, "H137–H138": 2.57, "H137–Ru92": 1.81, "S101–Ru88": 2.39, "S101–Ru92": 2.43, "S101–Ru93": 2.78, "C102–Ru93": 2.11, "C103–Ru89": 2.56, "C103–Ru93": 2.56, "C103–Ru94": 2.54, "C104–Ru94": 2.15, "C105–Ru94": 2.55, "C105–Ru98": 2.58, "C106–Ru98": 2.17, "C107–Ru93": 2.54, "C107–Ru97": 2.67}, "bonded_neighbours_Å": {"Ru88": "S101 2.39, 9 Ru at 2.58 to 2.75", "Ru89": "9 Ru at 2.55 to 2.75", "Ru92": "H138 1.79, H137 1.81, S101 2.43, 9 Ru at 2.60 to 2.82", "Ru93": "C102 2.11, 9 Ru at 2.56 to 2.74, S101 2.78", "Ru94": "C104 2.15, 9 Ru at 2.59 to 2.75", "Ru97": "H137 1.94, 9 Ru at 2.56 to 2.78", "Ru98": "C106 2.17, 9 Ru at 2.61 to 2.75", "S101": "C102 1.80, Ru88 2.39, Ru92 2.43, Ru93 2.78", "C102": "C107 1.44, C103 1.44, S101 1.80, Ru93 2.11", "C103": "H108 1.10, C104 1.44, C102 1.44", "C104": "H109 1.08, C105 1.43, C103 1.44, Ru94 2.15", "C105": "H110 1.09, C104 1.43, C106 1.44", "C106": "H111 1.08, C105 1.44, C107 1.44, Ru98 2.17", "C107": "H112 1.09, C102 1.44, C106 1.44", "H137": "Ru92 1.81, Ru96 1.82, Ru97 1.94", "H138": "Ru92 1.79, Ru91 1.82, Ru87 1.96"}, "bader_charges_e": {"Ru88": 0.07, "Ru89": 0.02, "Ru92": 0.22, "Ru93": 0.16, "Ru94": 0.11, "Ru97": 0.09, "Ru98": 0.11, "S101": -0.21, "C102": -0.24, "C103": -0.13, "C104": -0.1, "C105": -0.11, "C106": -0.1, "C107": -0.11, "H137": -0.26, "H138": -0.26}, "work_function_eV": 3.76, "dipole_e_Å": 1.18, "other_bonds_since_the_reactants": "Ru87–H138, Ru91–H138, Ru92–H138, Ru96–H137 and Ru97–H137 formed"}, {"state": "saddle 2", "is": "a saddle", "energy_eV": -0.7, "lengths_Å": {"H138–S101": 2.78, "H137–H138": 1.9, "H137–Ru92": 1.84, "S101–Ru88": 2.4, "S101–Ru92": 2.42, "S101–Ru93": 2.79, "C102–Ru93": 2.11, "C103–Ru89": 2.58, "C103–Ru93": 2.55, "C103–Ru94": 2.56, "C104–Ru94": 2.16, "C105–Ru94": 2.58, "C105–Ru98": 2.56, "C106–Ru98": 2.17, "C107–Ru93": 2.51, "C107–Ru97": 2.63}, "angles_deg": {"H137–H138–S101": 83, "Ru88–S101–H138": 77, "Ru92–S101–H138": 41, "Ru93–S101–H138": 101}, "imaginary_wavenumber_per_cm": 216, "bonded_neighbours_Å": {"Ru88": "S101 2.40, 9 Ru at 2.57 to 2.75", "Ru89": "9 Ru at 2.55 to 2.75", "Ru92": "H138 1.83, H137 1.84, S101 2.42, 9 Ru at 2.61 to 2.81", "Ru93": "C102 2.11, C107 2.51, 9 Ru at 2.56 to 2.74, S101 2.79", "Ru94": "C104 2.16, 9 Ru at 2.59 to 2.75", "Ru97": "9 Ru at 2.54 to 2.76", "Ru98": "C106 2.17, 9 Ru at 2.60 to 2.75", "S101": "C102 1.80, Ru88 2.40, Ru92 2.42, Ru93 2.79", "C102": "C107 1.44, C103 1.44, S101 1.80, Ru93 2.11", "C103": "H108 1.10, C102 1.44, C104 1.44", "C104": "H109 1.08, C105 1.44, C103 1.44, Ru94 2.16", "C105": "H110 1.09, C106 1.43, C104 1.44", "C106": "H111 1.08, C105 1.43, C107 1.44, Ru98 2.17", "C107": "H112 1.10, C102 1.44, C106 1.44, Ru93 2.51", "H137": "Ru96 1.74, Ru92 1.84", "H138": "Ru87 1.82, Ru92 1.83, Ru91 1.84"}, "bader_charges_e": {"Ru88": 0.07, "Ru89": 0.02, "Ru92": 0.2, "Ru93": 0.16, "Ru94": 0.11, "Ru97": 0.04, "Ru98": 0.11, "S101": -0.21, "C102": -0.24, "C103": -0.13, "C104": -0.1, "C105": -0.11, "C106": -0.1, "C107": -0.12, "H137": -0.2, "H138": -0.24}, "work_function_eV": 3.76, "dipole_e_Å": 1.18, "other_bonds_since_the_reactants": "Ru87–H138, Ru91–H138 and Ru96–H137 formed"}, {"state": "intermediate 2", "is": "a minimum", "energy_eV": -0.71, "lengths_Å": {"H138–S101": 2.78, "H137–H138": 1.84, "H137–Ru92": 1.97, "S101–Ru88": 2.4, "S101–Ru92": 2.42, "S101–Ru93": 2.79, "C102–Ru93": 2.11, "C103–Ru89": 2.59, "C103–Ru93": 2.55, "C103–Ru94": 2.56, "C104–Ru94": 2.16, "C105–Ru94": 2.58, "C105–Ru98": 2.56, "C106–Ru98": 2.17, "C107–Ru93": 2.52, "C107–Ru97": 2.63}, "other_bonds_since_the_reactants": "Ru87–H138, Ru91–H137, Ru91–H138, Ru92–H138 and Ru96–H137 formed"}, {"state": "intermediate 3", "is": "a minimum", "energy_eV": -0.81, "lengths_Å": {"H138–S101": 2.96, "H137–H138": 2.58, "H137–Ru92": 3.24, "S101–Ru88": 2.38, "S101–Ru92": 2.43, "S101–Ru93": 2.83, "C102–Ru93": 2.1, "C103–Ru89": 2.56, "C103–Ru93": 2.51, "C103–Ru94": 2.6, "C104–Ru94": 2.15, "C105–Ru94": 2.56, "C105–Ru98": 2.56, "C106–Ru98": 2.18, "C107–Ru93": 2.52, "C107–Ru97": 2.62}, "bonded_neighbours_Å": {"Ru88": "S101 2.38, 9 Ru at 2.57 to 2.77", "Ru89": "9 Ru at 2.55 to 2.77", "Ru92": "H138 1.83, S101 2.43, 9 Ru at 2.58 to 2.82", "Ru93": "C102 2.10, C103 2.51, C107 2.52, 9 Ru at 2.56 to 2.74, S101 2.83", "Ru94": "C104 2.15, 9 Ru at 2.59 to 2.74", "Ru97": "H138 1.94, 9 Ru at 2.56 to 2.81", "Ru98": "C106 2.18, 9 Ru at 2.60 to 2.74", "S101": "C102 1.82, Ru88 2.38, Ru92 2.43, Ru93 2.83", "C102": "C107 1.44, C103 1.44, S101 1.82, Ru93 2.10", "C103": "H108 1.10, C102 1.44, C104 1.45, Ru93 2.51", "C104": "H109 1.08, C105 1.44, C103 1.45, Ru94 2.15", "C105": "H110 1.09, C106 1.43, C104 1.44", "C106": "H111 1.08, C105 1.43, C107 1.44, Ru98 2.18", "C107": "H112 1.09, C102 1.44, C106 1.44, Ru93 2.52", "H137": "Ru96 1.81, Ru91 1.82, Ru100 1.93", "H138": "Ru96 1.79, Ru92 1.83, Ru97 1.94"}, "bader_charges_e": {"Ru88": 0.07, "Ru89": 0.02, "Ru92": 0.15, "Ru93": 0.17, "Ru94": 0.12, "Ru97": 0.09, "Ru98": 0.11, "S101": -0.24, "C102": -0.23, "C103": -0.13, "C104": -0.1, "C105": -0.11, "C106": -0.1, "C107": -0.12, "H137": -0.26, "H138": -0.26}, "work_function_eV": 3.76, "dipole_e_Å": 1.18, "other_bonds_since_the_reactants": "Ru91–H137, Ru92–H138, Ru96–H137, Ru96–H138, Ru97–H138 and Ru100–H137 formed"}, {"state": "saddle 3", "is": "a saddle", "energy_eV": -0.71, "lengths_Å": {"H138–S101": 3.01, "H137–H138": 1.91, "H137–Ru92": 2.24, "S101–Ru88": 2.39, "S101–Ru92": 2.42, "S101–Ru93": 2.83, "C102–Ru93": 2.11, "C103–Ru89": 2.55, "C103–Ru93": 2.51, "C103–Ru94": 2.59, "C104–Ru94": 2.15, "C105–Ru94": 2.55, "C105–Ru98": 2.56, "C106–Ru98": 2.18, "C107–Ru93": 2.54, "C107–Ru97": 2.63}, "angles_deg": {"H137–H138–S101": 89, "Ru88–S101–H138": 101, "Ru92–S101–H138": 38, "Ru93–S101–H138": 67}, "imaginary_wavenumber_per_cm": 225, "bonded_neighbours_Å": {"Ru88": "S101 2.39, 9 Ru at 2.57 to 2.76", "Ru89": "9 Ru at 2.55 to 2.76", "Ru92": "H138 1.85, S101 2.42, 9 Ru at 2.58 to 2.84", "Ru93": "C102 2.11, C103 2.51, C107 2.54, 9 Ru at 2.56 to 2.75, S101 2.83", "Ru94": "C104 2.15, 9 Ru at 2.59 to 2.74", "Ru97": "H138 1.82, 9 Ru at 2.55 to 2.84", "Ru98": "C106 2.18, 9 Ru at 2.61 to 2.75", "S101": "C102 1.81, Ru88 2.39, Ru92 2.42, Ru93 2.83", "C102": "C107 1.44, C103 1.44, S101 1.81, Ru93 2.11", "C103": "H108 1.10, C102 1.44, C104 1.45, Ru93 2.51", "C104": "H109 1.08, C105 1.43, C103 1.45, Ru94 2.15", "C105": "H110 1.09, C106 1.43, C104 1.43", "C106": "H111 1.08, C105 1.43, C107 1.44, Ru98 2.18", "C107": "H112 1.09, C102 1.44, C106 1.44, Ru93 2.54", "H137": "Ru91 1.74, Ru96 1.83", "H138": "Ru97 1.82, Ru96 1.82, Ru92 1.85"}, "bader_charges_e": {"Ru88": 0.07, "Ru89": 0.02, "Ru92": 0.19, "Ru93": 0.17, "Ru94": 0.12, "Ru97": 0.1, "Ru98": 0.11, "S101": -0.24, "C102": -0.23, "C103": -0.13, "C104": -0.1, "C105": -0.11, "C106": -0.1, "C107": -0.11, "H137": -0.2, "H138": -0.24}, "work_function_eV": 3.76, "dipole_e_Å": 1.18, "other_bonds_since_the_reactants": "Ru91–H137, Ru96–H137 and Ru96–H138 formed"}, {"state": "intermediate 4", "is": "a minimum", "energy_eV": -0.72, "lengths_Å": {"H138–S101": 3.0, "H137–H138": 1.85, "H137–Ru92": 1.88, "S101–Ru88": 2.39, "S101–Ru92": 2.42, "S101–Ru93": 2.82, "C102–Ru93": 2.11, "C103–Ru89": 2.55, "C103–Ru93": 2.53, "C103–Ru94": 2.58, "C104–Ru94": 2.15, "C105–Ru94": 2.55, "C105–Ru98": 2.57, "C106–Ru98": 2.18, "C107–Ru93": 2.54, "C107–Ru97": 2.66}, "other_bonds_since_the_reactants": "Ru91–H137, Ru92–H138, Ru96–H138 and Ru97–H138 formed"}, {"state": "saddle 4", "is": "a saddle", "energy_eV": 0.49, "lengths_Å": {"H138–S101": 1.38, "H137–H138": 2.51, "H137–Ru92": 1.87, "S101–Ru88": 2.35, "S101–Ru92": 3.07, "S101–Ru93": 2.99, "C102–Ru93": 2.11, "C103–Ru89": 2.56, "C103–Ru93": 2.62, "C103–Ru94": 2.5, "C104–Ru94": 2.15, "C105–Ru94": 2.67, "C105–Ru98": 2.45, "C106–Ru98": 2.18, "C107–Ru93": 2.38, "C107–Ru97": 2.69}, "angles_deg": {"H137–H138–S101": 150, "Ru88–S101–H138": 103, "Ru92–S101–H138": 48, "Ru93–S101–H138": 87}, "imaginary_wavenumber_per_cm": 66, "bonded_neighbours_Å": {"Ru88": "S101 2.35, 9 Ru at 2.60 to 2.77", "Ru89": "9 Ru at 2.55 to 2.77", "Ru92": "H137 1.87, 9 Ru at 2.55 to 2.75", "Ru93": "C102 2.11, C107 2.38, 9 Ru at 2.57 to 2.76", "Ru94": "C104 2.15, C103 2.50, 9 Ru at 2.58 to 2.74", "Ru97": "9 Ru at 2.55 to 2.75", "Ru98": "C106 2.18, C105 2.45, 9 Ru at 2.63 to 2.74", "S101": "H138 1.38, C102 1.81, Ru88 2.35", "C102": "C107 1.43, C103 1.45, S101 1.81, Ru93 2.11", "C103": "H108 1.10, C104 1.44, C102 1.45, Ru94 2.50", "C104": "H109 1.08, C103 1.44, C105 1.44, Ru94 2.15", "C105": "H110 1.09, C106 1.43, C104 1.44, Ru98 2.45", "C106": "H111 1.08, C105 1.43, C107 1.46, Ru98 2.18", "C107": "H112 1.09, C102 1.43, C106 1.46, Ru93 2.38", "H137": "Ru92 1.87, Ru91 1.87, Ru96 1.88", "H138": "S101 1.38"}, "bader_charges_e": {"Ru88": 0.02, "Ru89": 0.01, "Ru92": 0.04, "Ru93": 0.13, "Ru94": 0.12, "Ru97": 0.04, "Ru98": 0.1, "S101": 0.03, "C102": -0.24, "C103": -0.14, "C104": -0.1, "C105": -0.11, "C106": -0.1, "C107": -0.12, "H137": -0.26, "H138": 0.01}, "work_function_eV": 3.65, "dipole_e_Å": 1.28, "other_bonds_since_the_reactants": "Ru91–H137 and Ru96–H137 formed"}, {"state": "the path's end", "is": "a minimum", "energy_eV": 0.48, "lengths_Å": {"H138–S101": 1.36, "H137–H138": 2.9, "H137–Ru92": 1.87, "S101–Ru88": 2.35, "S101–Ru92": 3.26, "S101–Ru93": 3.03, "C102–Ru93": 2.12, "C103–Ru89": 2.59, "C103–Ru93": 2.68, "C103–Ru94": 2.45, "C104–Ru94": 2.15, "C105–Ru94": 2.73, "C105–Ru98": 2.4, "C106–Ru98": 2.19, "C107–Ru93": 2.33, "C107–Ru97": 2.73}, "bonded_neighbours_Å": {"Ru88": "S101 2.35, 9 Ru at 2.60 to 2.77", "Ru89": "9 Ru at 2.55 to 2.77", "Ru92": "H137 1.87, 9 Ru at 2.55 to 2.74", "Ru93": "C102 2.12, C107 2.33, 9 Ru at 2.58 to 2.77", "Ru94": "C104 2.15, C103 2.45, 9 Ru at 2.59 to 2.74", "Ru97": "9 Ru at 2.55 to 2.74", "Ru98": "C106 2.19, C105 2.40, 9 Ru at 2.64 to 2.74", "S101": "H138 1.36, C102 1.81, Ru88 2.35", "C102": "C107 1.43, C103 1.45, S101 1.81, Ru93 2.12", "C103": "H108 1.09, C104 1.44, C102 1.45, Ru94 2.45", "C104": "H109 1.08, C103 1.44, C105 1.45, Ru94 2.15", "C105": "H110 1.09, C106 1.43, C104 1.45, Ru98 2.40", "C106": "H111 1.08, C105 1.43, C107 1.46, Ru98 2.19", "C107": "H112 1.09, C102 1.43, C106 1.46, Ru93 2.33", "H137": "Ru91 1.87, Ru92 1.87, Ru96 1.89", "H138": "S101 1.36"}, "bader_charges_e": {"Ru88": 0.03, "Ru89": 0.02, "Ru92": 0.04, "Ru93": 0.13, "Ru94": 0.12, "Ru97": 0.04, "Ru98": 0.09, "S101": 0.06, "C102": -0.23, "C103": -0.14, "C104": -0.1, "C105": -0.11, "C106": -0.1, "C107": -0.12, "H137": -0.26, "H138": 0.0}, "work_function_eV": 3.63, "dipole_e_Å": 1.29, "other_bonds_since_the_reactants": "Ru91–H137 and Ru96–H137 formed"}, {"state": "the surface after the step", "is": "a minimum", "lengths_Å": {"H137–Ru92": 1.89}, "bonded_neighbours_Å": {"Ru88": "9 Ru at 2.54 to 2.72", "Ru89": "9 Ru at 2.55 to 2.72", "Ru92": "H137 1.89, 9 Ru at 2.56 to 2.79", "Ru93": "9 Ru at 2.57 to 2.70", "Ru94": "9 Ru at 2.57 to 2.73", "Ru97": "9 Ru at 2.54 to 2.72", "Ru98": "9 Ru at 2.57 to 2.70", "H137": "Ru91 1.86, Ru96 1.87, Ru92 1.89"}, "bader_charges_e": {"Ru88": -0.06, "Ru89": -0.06, "Ru92": 0.02, "Ru93": -0.07, "Ru94": -0.07, "Ru97": -0.03, "Ru98": -0.07, "H137": -0.25}, "work_function_eV": 4.11, "dipole_e_Å": 0.9, "other_bonds_since_the_reactants": "Ru91–H137 and Ru96–H137 formed"}, {"state": "the leaving gas", "is": "a molecule of C₆H₆S", "lengths_Å": {"H138–S101": 1.34}, "bonded_neighbours_Å": {"S101": "H138 1.34, C102 1.76", "C102": "C107 1.39, C103 1.40, S101 1.76", "C103": "H108 1.08, C104 1.39, C102 1.40", "C104": "H109 1.08, C103 1.39, C105 1.39", "C105": "H110 1.08, C106 1.39, C104 1.39", "C106": "H111 1.08, C107 1.39, C105 1.39", "C107": "H112 1.08, C106 1.39, C102 1.39", "H138": "S101 1.34"}, "bader_charges_e": {"S101": 0.11, "C102": -0.15, "C103": 0.0, "C104": 0.0, "C105": -0.01, "C106": -0.01, "C107": 0.01, "H138": -0.04}, "homo_lumo_gap_eV": {"r²SCAN+rVV10": 4.36}}], "vibrations_at_its_top": {"method": "r²SCAN+rVV10, harmonic, with imaginary wavenumbers written as negative", "moving_atoms": "C6H7RuS", "zero_point_energy_less_the_reactants_eV": 0.05, "wavenumbers_per_cm": [3736, 3149, 3147, 3109, 3000, 2991, 1425, 1414, 1369, 1355, 1342, 1221, 1126, 1093, 1010, 979, 967, 907, 865, 822, 810, 744, 738, 647, 622, 609, 561, 538, 509, 485, 372, 311, 292, 287, 269, 256, 251, 173, 166, 146, 135, 110, 108, 92, -579]}, "positions_Å": {"saddle 1": "Ru88 4.09 5.46 12.34; Ru89 1.33 5.44 12.30; Ru92 5.39 7.72 12.34; Ru93 2.71 7.78 12.26; Ru94 -0.02 7.77 12.34; Ru97 4.03 10.14 12.31; Ru98 1.34 10.15 12.37; S101 4.35 6.78 14.32; C102 2.80 7.70 14.36; C103 1.53 7.02 14.32; C104 0.29 7.75 14.48; C105 0.33 9.18 14.48; C106 1.58 9.89 14.51; C107 2.80 9.14 14.35; H108 1.52 5.95 14.56; H109 -0.56 7.25 14.95; H110 -0.56 9.71 14.81; H111 1.62 10.87 14.96; H112 3.75 9.64 14.59; H137 6.77 9.40 14.56; H138 7.01 8.75 14.19", "the surface after the step": "Ru88 4.06 5.48 12.29; Ru89 1.34 5.48 12.30; Ru91 8.14 7.79 12.39; Ru92 5.35 7.75 12.32; Ru93 2.70 7.78 12.30; Ru94 0.01 7.79 12.31; Ru96 6.69 10.15 12.38; Ru97 3.99 10.11 12.31; Ru98 1.34 10.12 12.30; H137 6.73 8.54 13.35"}, "notes_on_the_results": {"doubts": ["One of the potential's lowest adsorbed complexes reacted as DFT relaxed it, by this step or another, so there may be a way with no barrier."]}}], "rates": {"about": "Rates are by transition-state theory, from each named method's energies on r²SCAN+rVV10's structures, with a value for each temperature. The spread is the range of the methods' logarithms. rev-vdW-DF2 and optB88-vdW are close kin, so their agreement shows little. Gases are ideal, with their translation, rigid rotation, symmetry number and spin. Calculated vibrations are r²SCAN+rVV10's harmonic ones, of the whole molecule and of the surface's light atoms that it engages. A small imaginary one counts as real, and any under 50 cm⁻¹ is raised to that. Every site is taken to cover 0.2 nm², to match the calculated one, to ignore its neighbours and to trap each molecule that strikes it while it's empty. Desorption follows from that by detailed balance. “At once” marks a constant over kT/h, about 10¹³ s⁻¹, where this theory fails and no spread is given. A reaction's rate is how fast an unreacted site is converted for good, if that were its only reaction. A layer's group that leaves as a molecule counts as lost only once it's in the gas. The rate includes the wait for a molecule, so it can't exceed the collisions, and methods that all reach that limit may still differ on the barrier. Tunnelling, other conformers and a weakly bound molecule's free gliding are left out, so the spread isn't the whole error. These are single steps on an ideal face, and not rates of growth.", "celsius": [150, 250, 350, 450], "gas_pressure_Pa": 10, "log10_collisions_with_a_site_per_second": [5.3, 5.2, 5.2, 5.1], "the_whole_molecule": {"vibrations": "calculated", "entropy_of_adsorption_J_per_mol_K_at_250_C_and_1_bar": -66, "desorption": {"log10_prefactor_per_second_at_250_C": 12.4, "log10_rate_constant_per_second": {"r²SCAN+rVV10": [12.7, 12.6, 12.6, 12.5], "rev-vdW-DF2": [12.6, 12.6, 12.6, 12.5], "optB88-vdW": [12.4, 12.4, 12.4, 12.4], "spread": [0.3, 0.2, 0.2, 0.1]}}, "log10_share_of_sites_taken_if_it_did_not_react": {"r²SCAN+rVV10": [-7.4, -7.4, -7.4, -7.4], "rev-vdW-DF2": [-7.4, -7.4, -7.4, -7.4], "optB88-vdW": [-7.1, -7.2, -7.2, -7.2], "spread": [0.3, 0.2, 0.2, 0.2]}}, "reactions": [{"equation": "C₆H₅S* + H₂ → PhSH + H*", "vibrations": "calculated", "over_its_transition_state_from_the_bound_molecule": {"log10_prefactor_per_second_at_250_C": 11.5, "arrhenius_activation_energy_eV_at_250_C": {"r²SCAN+rVV10": 0.62, "rev-vdW-DF2": 0.67, "optB88-vdW": 0.69}, "log10_rate_constant_per_second": {"r²SCAN+rVV10": [4.2, 5.6, 6.5, 7.2], "rev-vdW-DF2": [3.5, 5.1, 6.1, 6.8], "optB88-vdW": [3.3, 4.9, 5.9, 6.7], "spread": [0.9, 0.7, 0.6, 0.5]}}, "log10_reverse_rate_constant_per_second": {"r²SCAN+rVV10": ["at once", "at once", "at once", "at once"], "rev-vdW-DF2": ["at once", "at once", "at once", "at once"], "optB88-vdW": ["at once", "at once", "at once", "at once"]}, "desorption_of_its_by_product": {"log10_prefactor_per_second_at_250_C": 19.2, "arrhenius_activation_energy_eV_at_250_C": {"r²SCAN+rVV10": 3.08, "rev-vdW-DF2": 2.71, "optB88-vdW": 2.44}, "log10_rate_constant_per_second": {"r²SCAN+rVV10": [-17.5, -10.5, -5.7, -2.4], "rev-vdW-DF2": [-13.2, -7.0, -2.8, 0.2], "optB88-vdW": [-10.0, -4.4, -0.6, 2.1], "spread": [7.5, 6.1, 5.1, 4.5]}}, "log10_chance_that_a_colliding_molecule_reacts_before_it_leaves": {"r²SCAN+rVV10": [-39.3, -31.0, -25.5, -21.4], "rev-vdW-DF2": [-35.8, -28.2, -23.1, -19.4], "optB88-vdW": [-33.0, -25.9, -21.2, -17.7], "spread": [6.3, 5.1, 4.3, 3.7]}, "log10_rate_per_site_per_second": {"r²SCAN+rVV10": [-34.2, -25.8, -20.3, -16.3], "rev-vdW-DF2": [-30.5, -23.0, -17.9, -14.2], "optB88-vdW": [-27.7, -20.7, -16.0, -12.6], "spread": [6.5, 5.1, 4.3, 3.7]}}]}, "notes_on_the_results": {"doubts": ["The layer is crowded, in that its weakest molecule gains 0.4 eV less than a lone one in r²SCAN+rVV10. Any one molecule's loss can relieve that, so a fast loss may only thin the layer."]}, "run_times": ["r²SCAN+rVV10 relaxation, with the learned potential PET-MAD choosing the steps, 10 runs (125 to 138 atoms): 227 to 2,180 s each on 16 vCPUs (AMD EPYC, Intel Xeon).", "r²SCAN+rVV10 single point, with a search for lower electronic states, 28 runs (125 to 138 atoms): 955 to 5,375 s each on 16 vCPUs (AMD EPYC, Intel Xeon).", "r²SCAN+rVV10 relaxation of a molecule in the DFT code, with the learned potential PET-MAD choosing the steps, 3 runs (2 to 13 atoms): 15 to 35 s each on 8 vCPUs (AMD EPYC, Intel Xeon).", "r²SCAN+rVV10 single point of a molecule in the DFT code, with a search for lower electronic states, 3 runs (2 to 13 atoms): 15 to 62 s each on 8 vCPUs (AMD EPYC, Intel Xeon).", "search for the step's paths with the learned potential PET-MAD and D3(BJ) (138 atoms): 4,161 s on 32 vCPUs (AMD EPYC).", "r²SCAN+rVV10 search for saddles and their ends in the DFT code, with the learned potential PET-MAD choosing the steps, 7 runs (138 atoms): 1,866 to 37,826 s each on 16 vCPUs (AMD EPYC, Intel Xeon).", "anneals by molecular dynamics, and relaxations with a learned potential, and not DFT, 2 runs (125 atoms): 53 to 62 s each on one shared H100.", "rev-vdW-DF2 single point of a molecule in the DFT code, with a search for lower electronic states, 3 runs (2 to 13 atoms): 9 to 32 s each on 8 vCPUs (AMD EPYC, Intel Xeon).", "optB88-vdW single point of a molecule in the DFT code, with a search for lower electronic states, 3 runs (2 to 13 atoms): 10 to 32 s each on 8 vCPUs (AMD EPYC, Intel Xeon).", "RPBE single point of a molecule in the DFT code, with a search for lower electronic states, 3 runs (2 to 13 atoms): 5 to 16 s each on 8 vCPUs (AMD EPYC, Intel Xeon).", "rev-vdW-DF2 single point, with a search for lower electronic states (136 atoms): 613 s on 16 vCPUs (AMD EPYC).", "optB88-vdW single point, with a search for lower electronic states (136 atoms): 509 s on 16 vCPUs (AMD EPYC).", "RPBE single point, with a search for lower electronic states (136 atoms): 2,005 s on 16 vCPUs (Intel Xeon).", "rev-vdW-DF2 single points on 9 structures in the DFT code, with a search for lower electronic states (138 atoms): 9,346 s on 16 vCPUs (Intel Xeon).", "optB88-vdW single points on 9 structures in the DFT code, with a search for lower electronic states (138 atoms): 16,228 s on 16 vCPUs (Intel Xeon).", "RPBE single points on 9 structures in the DFT code, with a search for lower electronic states (138 atoms): 9,210 s on 16 vCPUs (Intel Xeon).", "rev-vdW-DF2 single points on 8 structures in the DFT code, with a search for lower electronic states (138 atoms): 7,244 s on 16 vCPUs (Intel Xeon).", "optB88-vdW single points on 8 structures in the DFT code, with a search for lower electronic states (138 atoms): 13,383 s on 16 vCPUs (Intel Xeon).", "RPBE single points on 8 structures in the DFT code, with a search for lower electronic states (138 atoms): 9,523 s on 16 vCPUs (Intel Xeon).", "r²SCAN+rVV10 force constants by finite differences in the DFT code, 7 runs (125 to 138 atoms): 363 to 7,272 s each on 16 vCPUs (AMD EPYC, Intel Xeon).", "r²SCAN+rVV10 force constants by finite differences in the DFT code, 2 runs (2 to 13 atoms): 29 to 355 s each on 8 vCPUs (AMD EPYC)."]}